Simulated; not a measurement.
{"material": "amorphous Al₀.₈Zn₀.₂O₁.₄ on monolayer WS₂", "family": "amorphous insulators on monolayer channels", "design": {"channel": "WS2", "host": "Al", "guest": "Zn", "share": 0.2, "nitrogen": 0}, "what": "one periodic stack of amorphous Al₀.₈Zn₀.₂O₁.₄ and monolayer WS₂, with two interfaces", "formula": "Al48W12Zn12H8O88S24", "method": "A stack is periodic, with one perfect trigonal prismatic sheet of 12 formula units between the two faces of a film of the insulator. The film was melted and quenched alone by the learned potential PET-MAD, with every mass set to 25 u, and four hydrogens on each face, which extra anions balance (two H₂O in an oxide). Restraints kept it within 21 Å, the anions apart, and each hydrogen on an anion near its face. That potential, with D3's dispersion, laid the sheet on the film and set the stack's height. Then r²SCAN+rVV10 relaxed its atoms for up to about eight steps at Γ, and r²SCAN at one other k-point lined up the sheet and the film's middle by the potentials at their atoms. The insulator's edges are medians over 6 cells of the glass alone, which PET-MAD quenched and r²SCAN relaxed. They are from PBE0 with 1/ε∞ of exact exchange, in one snapshot of PET-MAD's zero-point and 300 K vibrations. The sheet is cut from the 2H crystal, as r²SCAN+rVV10 relaxes that. Its edges are the free sheet's in HSE06, each moved as spin–orbit coupling moves r²SCAN's. The code is our DFT code, but for the crystal, the spin–orbit shifts and the glass's ε∞, which are VASP's.", "check_against_measurements": {"summary": "This method failed its check, against 20 barriers for holes by photoemission on MoS₂ and WS₂ of one or more layers. A change of insulator was 1.31 eV off (root mean square), where 0.5 was allowed and predicting no change gives 1.28. The values were 1.0 eV off, and the worst, one each of TiO₂ and ZnO, 2.5 eV. Three changes of channel on silica were 0.95 eV off, against 0.57. Six conduction edges by internal photoemission were from 0.4 eV too low to 1.4 eV too high. These figures are from before hydrogen was tethered to the anions in the melt. The channel's gap, which the barrier for electrons subtracts, is unchecked, as are the density, the permittivity and the bonds.", "properties": {}}, "caveats": ["The barriers rest on the dipoles of the film's faces, which the potential and the assumed amount of hydrogen set, and the standard errors leave that out. The potential feels no long-range field, and nothing keeps a film unpolarised. So a stack's barriers are for the film's middle, between faces whose own can differ by 2 eV. An insulator that is grown on a sheet may meet it quite differently, and its screening of the sheet's gap isn't included.", "A stack has a gap if r²SCAN gives it over 0.3 eV at its one k-point. The others are averaged in, and the mean is unsound if they are the majority.", "By our own rule, a cell is partly crystallised if its cations' strongest Bragg peak is over half a perfect crystal's. Glassy ones have 0.15 to 0.4 of it, and some lie between.", "The hybrid's gaps of these glasses can miss those of real films by about 2 eV either way. Silica's is 9.9 eV against a measured 8.9 (Afanas'ev and Stesmans, 2000).", "The quick quench leaves defects in some films, such as molecules of water, or silicon with under four anions."], "against_photoemission": "This very pair wasn't compared. In the check's Al₂O₃ on monolayer WS₂, the barrier for holes is 0.32 eV above one group's measured value. This design may miss by another amount.", "this_stack": {"electron_barrier_ev": 1.078, "hole_barrier_ev": 3.283, "r2scan_gap_at_one_k_point_ev": 2.477}, "mean_of_all_stacks": {"electron_barrier_ev": 1.305, "hole_barrier_ev": 3.057, "percent_with_a_gap": 100.0}, "partly_crystallised": false, "strongest_bragg_peak_of_the_cations": 0.343, "closest_pair_across_without_hydrogen": {"atoms": "S–O", "angstrom": 2.9}, "hydrogens_on_no_anion": 0, "quench_ps": 14.7, "structure_from_learned_potential": {"lattice_angstrom": [[10.97, 0.0, 0.0], [-5.485, 9.5, 0.0], [0.0, 0.0, 26.149]], "sites_fractional": [["W", 0.1486, 0.6697, 0.0624], ["S", 0.8165, 0.3384, 0.0024], ["S", 0.8153, 0.3376, 0.122], ["W", 0.3157, 0.0047, 0.0624], ["S", 0.983, 0.6718, 0.0028], ["S", 0.9827, 0.671, 0.1221], ["W", 0.1482, 0.1701, 0.0639], ["S", 0.8161, 0.8378, 0.003], ["S", 0.8154, 0.838, 0.122], ["W", 0.3151, 0.5036, 0.0631], ["S", 0.9834, 0.1708, 0.0032], ["S", 0.9808, 0.1707, 0.1229], ["W", 0.4831, 0.8376, 0.0623], ["S", 0.1501, 0.504, 0.0028], ["S", 0.1488, 0.5044, 0.1225], ["W", 0.4828, 0.3372, 0.0631], ["S", 0.1491, 0.0055, 0.0036], ["S", 0.1492, 0.0029, 0.1227], ["W", 0.649, 0.6702, 0.0624], ["S", 0.3144, 0.3358, 0.0047], ["S", 0.3166, 0.338, 0.1232], ["W", 0.8158, 0.005, 0.0624], ["S", 0.4819, 0.6695, 0.0029], ["S", 0.4824, 0.671, 0.1221], ["W", 0.6489, 0.1719, 0.0618], ["S", 0.3163, 0.8373, 0.003], ["S", 0.3151, 0.8366, 0.1214], ["W", 0.8154, 0.504, 0.0624], ["S", 0.4811, 0.1712, 0.0025], ["S", 0.4824, 0.1704, 0.1224], ["W", 0.983, 0.838, 0.0627], ["S", 0.648, 0.5035, 0.0028], ["S", 0.6496, 0.5049, 0.1224], ["W", 0.9825, 0.3377, 0.0626], ["S", 0.6491, 0.0039, 0.0024], ["S", 0.6491, 0.0067, 0.121], ["Al", 0.9605, 0.2151, 0.5653], ["O", 0.0358, 0.4104, 0.3134], ["Al", 0.1978, 0.844, 0.3512], ["O", 0.5135, 0.1314, 0.4503], ["O", 0.7908, 0.4277, 0.579], ["Al", 0.5156, 0.6711, 0.7704], ["O", 0.2127, 0.047, 0.8076], ["O", 0.0081, 0.0891, 0.4604], ["O", 0.4131, 0.946, 0.2326], ["Zn", 0.0587, 0.7388, 0.7435], ["O", 0.4063, 0.9884, 0.8203], ["Al", 0.6447, 0.8018, 0.4257], ["O", 0.029, 0.1511, 0.3575], ["Al", 0.2109, 0.3865, 0.7497], ["O", 0.5099, 0.1709, 0.5626], ["O", 0.7556, 0.2831, 0.7555], ["O", 0.5092, 0.6127, 0.4287], ["Al", 0.8972, 0.551, 0.63], ["Zn", 0.4792, 0.2707, 0.6717], ["Zn", 0.3893, 0.4651, 0.3763], ["Al", 0.6736, 0.2406, 0.5945], ["O", 0.2644, 0.8721, 0.5213], ["Zn", 0.7573, 0.793, 0.6217], ["O", 0.7649, 0.6122, 0.4594], ["Al", 0.633, 0.4524, 0.3166], ["Al", 0.9664, 0.1249, 0.6805], ["O", 0.0574, 0.6694, 0.5988], ["Al", 0.8828, 0.437, 0.521], ["O", 0.1798, 0.4855, 0.8665], ["O", 0.5075, 0.3718, 0.4779], ["Al", 0.2126, 0.6094, 0.3083], ["O", 0.7506, 0.0707, 0.4598], ["Al", 0.2222, 0.2877, 0.6053], ["O", 0.5795, 0.9168, 0.3027], ["O", 0.092, 0.6897, 0.3086], ["O", 0.5217, 0.8554, 0.4116], ["O", 0.5488, 0.8912, 0.5403], ["O", 0.9625, 0.5379, 0.3896], ["O", 0.3455, 0.462, 0.6178], ["Al", 0.4402, 0.4177, 0.8336], ["O", 0.8782, 0.693, 0.6582], ["O", 0.6426, 0.1292, 0.3669], ["Al", 0.9163, 0.5759, 0.3283], ["O", 0.9134, 0.9568, 0.6544], ["Al", 0.6755, 0.141, 0.7115], ["O", 0.7789, 0.4245, 0.299], ["O", 0.2627, 0.3614, 0.4546], ["O", 0.3859, 0.7167, 0.7913], ["O", 0.4921, 0.2928, 0.2734], ["O", 0.5547, 0.5831, 0.5369], ["O", 0.7569, 0.3516, 0.4699], ["O", 0.1281, 0.7434, 0.8107], ["Al", 0.7648, 0.9233, 0.7498], ["Zn", 0.7759, 0.2526, 0.3144], ["O", 0.9297, 0.9656, 0.7681], ["O", 0.2709, 0.3601, 0.808], ["O", 0.2882, 0.1184, 0.517], ["O", 0.8555, 0.7604, 0.5581], ["Al", 0.6708, 0.4419, 0.4416], ["O", 0.6273, 0.2064, 0.6579], ["O", 0.3132, 0.2527, 0.3517], ["O", 0.9878, 0.6179, 0.5049], ["Al", 0.0353, 0.248, 0.2984], ["Zn", 0.7409, 0.6194, 0.719], ["Al", 0.4982, 0.9446, 0.3573], ["O", 0.6078, 0.3821, 0.3804], ["O", 0.3744, 0.529, 0.7229], ["Al", 0.9205, 0.4297, 0.7355], ["Al", 0.7224, 0.6739, 0.5127], ["O", 0.8009, 0.9025, 0.387], ["O", 0.2004, 0.8996, 0.9056], ["O", 0.0021, 0.372, 0.5279], ["Zn", 0.3424, 0.9561, 0.6984], ["O", 0.5798, 0.4693, 0.6799], ["Al", 0.2976, 0.0547, 0.5843], ["O", 0.3222, 0.7761, 0.3469], ["Al", 0.3606, 0.3362, 0.2897], ["Al", 0.1904, 0.1867, 0.4799], ["Al", 0.4745, 0.2082, 0.5016], ["Zn", 0.4472, 0.1871, 0.3853], ["Al", 0.2172, 0.7337, 0.6328], ["O", 0.1528, 0.263, 0.5399], ["O", 0.1132, 0.9276, 0.7105], ["O", 0.1406, 0.532, 0.4467], ["O", 0.568, 0.5684, 0.8037], ["Al", 0.0373, 0.7761, 0.5484], ["Al", 0.1677, 0.43, 0.4966], ["O", 0.0435, 0.2385, 0.6267], ["Zn", 0.1888, 0.607, 0.8061], ["Al", 0.897, 0.0967, 0.4114], ["O", 0.3871, 0.1402, 0.7256], ["Al", 0.7034, 0.1887, 0.4314], ["O", 0.2422, 0.516, 0.3636], ["Zn", 0.4023, 0.0943, 0.2697], ["O", 0.8059, 0.6504, 0.335], ["Al", 0.432, 0.6196, 0.5763], ["O", 0.879, 0.031, 0.5495], ["O", 0.2069, 0.7493, 0.6974], ["O", 0.1891, 0.2765, 0.2663], ["O", 0.5626, 0.6977, 0.6265], ["O", 0.7709, 0.1719, 0.5655], ["Al", 0.397, 0.1337, 0.7913], ["O", 0.3322, 0.5574, 0.5174], ["Al", 0.4394, 0.4961, 0.4835], ["Al", 0.216, 0.9477, 0.4693], ["O", 0.9042, 0.2659, 0.4036], ["O", 0.8545, 0.8988, 0.2816], ["Al", 0.1058, 0.0487, 0.7561], ["Al", 0.2211, 0.9045, 0.8407], ["Zn", 0.6861, 0.4049, 0.7859], ["Al", 0.4888, 0.9018, 0.7894], ["O", 0.6625, 0.7459, 0.7235], ["Al", 0.0564, 0.6388, 0.4435], ["O", 0.2025, 0.0493, 0.2453], ["Zn", 0.3426, 0.68, 0.4125], ["O", 0.4325, 0.4373, 0.8991], ["O", 0.0811, 0.4426, 0.7584], ["O", 0.321, 0.6519, 0.2556], ["O", 0.2331, 0.0904, 0.4282], ["Al", 0.9209, 0.9385, 0.5043], ["O", 0.5075, 0.3001, 0.8167], ["Al", 0.4763, 0.5482, 0.6681], ["O", 0.8545, 0.1513, 0.2772], ["O", 0.9276, 0.4476, 0.6703], ["Al", 0.8786, 0.8364, 0.3384], ["O", 0.0444, 0.8845, 0.494], ["O", 0.3673, 0.0136, 0.3421], ["O", 0.8009, 0.0809, 0.7078], ["Al", 0.7164, 0.014, 0.5248], ["Al", 0.3906, 0.8625, 0.5604], ["Al", 0.1558, 0.0989, 0.3689], ["O", 0.5206, 0.9874, 0.7295], ["O", 0.073, 0.9183, 0.3479], ["Al", 0.4617, 0.8177, 0.2518], ["O", 0.3432, 0.9319, 0.6169], ["Al", 0.0503, 0.4298, 0.3846], ["O", 0.7382, 0.8331, 0.4852], ["O", 0.6402, 0.8904, 0.7964], ["O", 0.1111, 0.9275, 0.5946], ["O", 0.6275, 0.865, 0.2194], ["O", 0.3257, 0.6998, 0.5941], ["Al", 0.0176, 0.8782, 0.6533], ["O", 0.309, 0.1951, 0.6219], ["O", 0.8649, 0.5578, 0.7567], ["O", 0.1749, 0.8105, 0.4213], ["Al", 0.7466, 0.966, 0.2727], ["O", 0.4978, 0.5031, 0.312], ["O", 0.1216, 0.2065, 0.7217], ["H", 0.1814, 0.1286, 0.2477], ["H", 0.6506, 0.8136, 0.1952], ["H", 0.353, 0.9183, 0.2027], ["H", 0.1164, 0.9662, 0.256], ["H", 0.1224, 0.8163, 0.9196], ["H", 0.3708, 0.3552, 0.9185], ["H", 0.2075, 0.421, 0.8477], ["H", 0.2536, 0.5307, 0.8917]]}, "structure_after_r2scan": {"lattice_angstrom": [[10.97, 0.0, 0.0], [-5.485, 9.5, 0.0], [0.0, 0.0, 26.149]], "sites_fractional": [["W", 0.121, 0.7069, 0.0627], ["S", 0.7878, 0.3745, 0.0027], ["S", 0.7875, 0.3745, 0.1227], ["W", 0.2878, 0.0417, 0.0625], ["S", 0.9548, 0.707, 0.0023], ["S", 0.9547, 0.7081, 0.1225], ["W", 0.1204, 0.2073, 0.0629], ["S", 0.7878, 0.8745, 0.0022], ["S", 0.7902, 0.8749, 0.1213], ["W", 0.287, 0.5408, 0.0629], ["S", 0.9547, 0.2082, 0.0025], ["S", 0.9539, 0.2076, 0.1229], ["W", 0.4556, 0.8748, 0.0629], ["S", 0.1209, 0.5408, 0.0026], ["S", 0.1207, 0.5407, 0.123], ["W", 0.4546, 0.3747, 0.0628], ["S", 0.1221, 0.0423, 0.0021], ["S", 0.1206, 0.0407, 0.1224], ["W", 0.621, 0.7071, 0.0623], ["S", 0.2865, 0.3739, 0.0033], ["S", 0.2874, 0.3742, 0.123], ["W", 0.7879, 0.0418, 0.0623], ["S", 0.454, 0.7074, 0.0026], ["S", 0.4537, 0.7068, 0.1224], ["W", 0.621, 0.2079, 0.0626], ["S", 0.2895, 0.8746, 0.0034], ["S", 0.2872, 0.8744, 0.1222], ["W", 0.7876, 0.5412, 0.0627], ["S", 0.4543, 0.2081, 0.0025], ["S", 0.4543, 0.2077, 0.1228], ["W", 0.9559, 0.8746, 0.0619], ["S", 0.6211, 0.5407, 0.0025], ["S", 0.6212, 0.5412, 0.1229], ["W", 0.9544, 0.3744, 0.0628], ["S", 0.621, 0.0412, 0.0024], ["S", 0.6222, 0.0424, 0.1226], ["Al", 0.9658, 0.2046, 0.5649], ["O", 0.042, 0.4, 0.3133], ["Al", 0.2031, 0.8333, 0.351], ["O", 0.5203, 0.1227, 0.4508], ["O", 0.7975, 0.4184, 0.5798], ["Al", 0.5108, 0.6377, 0.7661], ["O", 0.2198, 0.0371, 0.8062], ["O", 0.0139, 0.0789, 0.4599], ["O", 0.4151, 0.9324, 0.2335], ["Zn", 0.0653, 0.732, 0.7429], ["O", 0.4096, 0.9744, 0.8217], ["Al", 0.6498, 0.7924, 0.4255], ["O", 0.0352, 0.1417, 0.3575], ["Al", 0.2112, 0.3726, 0.7494], ["O", 0.5164, 0.1619, 0.5631], ["O", 0.7589, 0.2821, 0.7558], ["O", 0.5162, 0.6028, 0.4285], ["Al", 0.9019, 0.5431, 0.6309], ["Zn", 0.4894, 0.2623, 0.6726], ["Zn", 0.3959, 0.4562, 0.3762], ["Al", 0.6802, 0.2308, 0.595], ["O", 0.271, 0.8618, 0.521], ["Zn", 0.7627, 0.7876, 0.6202], ["O", 0.7726, 0.6026, 0.4592], ["Al", 0.6388, 0.4418, 0.3167], ["Al", 0.9706, 0.1153, 0.6802], ["O", 0.0626, 0.6618, 0.5997], ["Al", 0.8892, 0.4278, 0.5215], ["O", 0.2015, 0.4967, 0.8665], ["O", 0.5149, 0.3632, 0.4783], ["Al", 0.2176, 0.5985, 0.3081], ["O", 0.7558, 0.0604, 0.4599], ["Al", 0.226, 0.276, 0.6047], ["O", 0.5845, 0.9055, 0.3033], ["O", 0.0974, 0.6795, 0.3085], ["O", 0.5255, 0.845, 0.4122], ["O", 0.5552, 0.8773, 0.5416], ["O", 0.9682, 0.5278, 0.3891], ["O", 0.3508, 0.451, 0.615], ["Al", 0.4449, 0.3994, 0.8328], ["O", 0.8818, 0.6859, 0.658], ["O", 0.6473, 0.1191, 0.3671], ["Al", 0.9217, 0.566, 0.3279], ["O", 0.9184, 0.9487, 0.6533], ["Al", 0.6834, 0.1351, 0.7137], ["O", 0.7844, 0.4143, 0.2988], ["O", 0.2694, 0.3517, 0.4548], ["O", 0.4169, 0.7153, 0.7924], ["O", 0.4975, 0.2803, 0.2739], ["O", 0.5616, 0.5759, 0.5366], ["O", 0.7643, 0.3425, 0.4701], ["O", 0.1399, 0.7341, 0.8092], ["Al", 0.774, 0.9299, 0.7576], ["Zn", 0.7825, 0.2436, 0.3149], ["O", 0.9379, 0.9563, 0.7689], ["O", 0.2798, 0.355, 0.8068], ["O", 0.2948, 0.1093, 0.5174], ["O", 0.8615, 0.7518, 0.5575], ["Al", 0.6776, 0.4323, 0.4418], ["O", 0.6355, 0.1977, 0.6586], ["O", 0.3188, 0.2419, 0.3517], ["O", 0.9947, 0.6085, 0.5054], ["Al", 0.041, 0.2371, 0.2981], ["Zn", 0.7501, 0.6258, 0.7198], ["Al", 0.5033, 0.9345, 0.3577], ["O", 0.6139, 0.372, 0.3807], ["O", 0.3763, 0.5132, 0.7203], ["Al", 0.9257, 0.4257, 0.7369], ["Al", 0.729, 0.6644, 0.5121], ["O", 0.8056, 0.8931, 0.3865], ["O", 0.1841, 0.8925, 0.9034], ["O", 0.0081, 0.3621, 0.5279], ["Zn", 0.3541, 0.9456, 0.6985], ["O", 0.5883, 0.4633, 0.6806], ["Al", 0.3038, 0.0467, 0.585], ["O", 0.3279, 0.7657, 0.3465], ["Al", 0.3659, 0.3243, 0.2896], ["Al", 0.1963, 0.1762, 0.4799], ["Al", 0.4808, 0.1991, 0.5021], ["Zn", 0.453, 0.1774, 0.3856], ["Al", 0.2228, 0.723, 0.6334], ["O", 0.1573, 0.2512, 0.5396], ["O", 0.1182, 0.9178, 0.7096], ["O", 0.1449, 0.5217, 0.4467], ["O", 0.5763, 0.5422, 0.7983], ["Al", 0.0443, 0.7672, 0.5483], ["Al", 0.1737, 0.4206, 0.4963], ["O", 0.0488, 0.2293, 0.6264], ["Zn", 0.212, 0.6091, 0.8019], ["Al", 0.9025, 0.0866, 0.4111], ["O", 0.3955, 0.1297, 0.7254], ["Al", 0.7095, 0.1791, 0.4314], ["O", 0.2475, 0.5059, 0.3639], ["Zn", 0.4092, 0.0826, 0.2706], ["O", 0.8118, 0.6407, 0.3349], ["Al", 0.4392, 0.614, 0.5752], ["O", 0.8846, 0.021, 0.5489], ["O", 0.2165, 0.7398, 0.6981], ["O", 0.1941, 0.2627, 0.2663], ["O", 0.5679, 0.6861, 0.6274], ["O", 0.776, 0.1613, 0.5653], ["Al", 0.4044, 0.1198, 0.7912], ["O", 0.3383, 0.5494, 0.5167], ["Al", 0.4454, 0.487, 0.4834], ["Al", 0.2225, 0.9373, 0.4691], ["O", 0.9089, 0.2552, 0.4033], ["O", 0.8594, 0.8882, 0.2815], ["Al", 0.1122, 0.0382, 0.7555], ["Al", 0.2241, 0.8944, 0.8402], ["Zn", 0.686, 0.4054, 0.7843], ["Al", 0.5098, 0.9031, 0.7926], ["O", 0.6687, 0.7515, 0.7313], ["Al", 0.0603, 0.6281, 0.4434], ["O", 0.2082, 0.0315, 0.2434], ["Zn", 0.3463, 0.6698, 0.4125], ["O", 0.4441, 0.4349, 0.8972], ["O", 0.0894, 0.4374, 0.7584], ["O", 0.3265, 0.6395, 0.2556], ["O", 0.2391, 0.0799, 0.4282], ["Al", 0.9273, 0.9286, 0.504], ["O", 0.5116, 0.283, 0.8184], ["Al", 0.4776, 0.5302, 0.6648], ["O", 0.8593, 0.1409, 0.278], ["O", 0.9364, 0.4439, 0.6716], ["Al", 0.8842, 0.8265, 0.3382], ["O", 0.0515, 0.8757, 0.4939], ["O", 0.3724, 0.003, 0.343], ["O", 0.8121, 0.0799, 0.7096], ["Al", 0.7214, 0.0028, 0.5246], ["Al", 0.3969, 0.8536, 0.5607], ["Al", 0.1613, 0.0888, 0.3692], ["O", 0.5294, 0.9782, 0.7305], ["O", 0.0788, 0.9087, 0.3477], ["Al", 0.4663, 0.806, 0.2523], ["O", 0.3483, 0.9222, 0.6169], ["Al", 0.0554, 0.419, 0.3844], ["O", 0.7445, 0.8233, 0.4846], ["O", 0.6793, 0.9483, 0.8059], ["O", 0.1172, 0.9195, 0.5941], ["O", 0.632, 0.8565, 0.22], ["O", 0.331, 0.6902, 0.5942], ["Al", 0.0226, 0.8702, 0.6525], ["O", 0.3155, 0.1871, 0.6227], ["O", 0.8721, 0.5573, 0.7564], ["O", 0.1796, 0.7996, 0.421], ["Al", 0.7514, 0.9558, 0.2732], ["O", 0.5029, 0.4912, 0.312], ["O", 0.1269, 0.1957, 0.7212], ["H", 0.187, 0.1102, 0.2453], ["H", 0.6571, 0.8143, 0.1928], ["H", 0.3542, 0.9072, 0.2038], ["H", 0.1224, 0.9494, 0.255], ["H", 0.0965, 0.8155, 0.9153], ["H", 0.3859, 0.3586, 0.9197], ["H", 0.2203, 0.4248, 0.85], ["H", 0.2805, 0.5456, 0.8895]]}, "definitions": "The barrier for holes is the channel's valence edge less the insulator's, and that for electrons is the insulator's conduction edge less the channel's. By our own rule, the glass's valence edge passes over one filled level for every 20 anions, which in oxides usually puts it 0.2 to 0.7 eV under the highest, and with nitrogen can put it further. Its conduction edge passes over up to as many empty levels that are spread over fewer than ten atoms.", "run_times": ["r²SCAN and HSE06 on the channel in our DFT code, 2 runs (3 to 12 atoms): 22 to 28 s each on 16 vCPUs (AMD EPYC, Intel Xeon).", "melt, quench and vibrations of the glass with PET-MAD, 6 runs (132 atoms): 2,350 to 3,470 s each on 4 vCPUs (AMD EPYC).", "r²SCAN relaxation of the glass in our DFT code, 6 runs (132 atoms): 108 to 522 s each on 16 vCPUs (AMD EPYC, Intel Xeon).", "levels of the glass in our DFT code, once with HSE06 and twice with dielectric-dependent PBE0, 6 runs (132 atoms): 245 to 534 s each on 16 vCPUs (AMD EPYC, Intel Xeon).", "melt and quench of the film with PET-MAD, 16 runs (156 atoms): 2,107 to 2,993 s each on 4 vCPUs (AMD EPYC).", "relaxation of the sheet on the film with PET-MAD and D3, 16 runs (192 atoms): 374 to 849 s each on 4 vCPUs (AMD EPYC).", "r²SCAN+rVV10 relaxation of the stack in our DFT code, 16 runs (192 atoms): 47 to 209 s each on 16 vCPUs (AMD EPYC, Intel Xeon)."]}